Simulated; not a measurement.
{"formula": "SrCu2In2", "space_group": "C2/m", "property": "relaxed structure and formation energy", "method": {"name": "r²SCAN", "program": "dft", "known_error": "On alloys and other crystals with few anions or none in our tests, it missed measured formation enthalpies by 0.05 eV per atom and volumes by 1.5% on average. Its competing phases and elements may have used any of our builds. Put on one zero, their energies agreed within 0.13 meV per atom in nine of ten, but about one magnetic run in fifty ended in another state."}, "notes": ["A learned potential took the relaxation's first steps, and DFT finished it. No distortion of lower symmetry was looked for, except any that an order of spins or orbitals brings, so the crystal may be unstable against one.", "The hull is built from a list of measured and predicted phases of these elements, in the same method. Most of those were relaxed by a learned potential and then loosely by DFT, which in a few left the potential's cell as it was.", "In our tests the cohesive energies of 22 transition metals missed by 0.4 eV per atom on average, and a compound carries its elements' errors in proportion.", "The states at the Fermi level are averaged over about 0.1 eV.", "The formation energy is relative to fcc Sr (ferromagnetic in r²SCAN, unlike the real metal; the moments lower that metal by about 8 meV per Sr atom), fcc Cu and tetragonal In."], "structure": {"cell": {"a": 10.794, "b": 4.326, "c": 5.025, "beta": 105.77}, "sites": [["Sr", "2a", 0, 0, 0], ["Cu", "4i", 0.265, 0, 0.8771], ["In", "4i", 0.3452, 0, 0.4223]], "relaxed_in": "r²SCAN", "before_relaxation": {"source": "a calculated one from the Alexandria database", "space_group": "C2/m", "cell": {"a": 10.979, "b": 4.315, "c": 5.104, "beta": 105.76}, "sites": [["Sr", "2a", 0, 0, 0], ["Cu", "4i", 0.2667, 0, 0.8786], ["In", "4i", 0.3481, 0, 0.4258]]}}, "values": {"formation_energy_eV_per_atom": -0.29, "energy_above_hull_meV_per_atom": 83, "cohesive_energy_eV_per_atom": 3.17, "band_gap_eV": 0.0, "states_at_fermi_level_per_eV_per_atom": 0.54, "unenhanced_sommerfeld_coefficient_mJ_per_K2_per_mol_of_atoms": 1.27, "density_g_per_cm3": 6.53, "volume_Å3_per_atom": 22.58, "magnetic_order": "none", "dimensions_of_bonding": 3, "is_polar": false, "nearest_neighbours_Å": {"Cu–Cu": 2.56, "Cu–In": 2.64, "Sr–Cu": 3.09}, "neighbours": {"Sr": "6 Cu (2 at 3.09 and 4 at 3.26 Å) and 10 In (4 at 3.64, 4 at 3.73 and 2 at 3.75 Å)", "Cu": "2 Cu at 2.56 Å, 4 In (1 at 2.64, 1 at 2.65 and 2 at 2.72 Å) and 3 Sr (1 at 3.09 and 2 at 3.26 Å)", "In": "4 Cu (1 at 2.64, 1 at 2.65 and 2 at 2.72 Å), 3 In at 3.22 Å and 5 Sr (2 at 3.64, 2 at 3.73 and 1 at 3.75 Å)"}, "lowest_mixture_of_other_formulas": [{"formula": "SrIn2", "space_group": "P6_3/mmc", "share_of_atoms": 0.6, "formation_energy_eV_per_atom": -0.621, "structure_is_from": "the Materials Project"}, {"formula": "Cu", "share_of_atoms": 0.4}], "energy_above_that_mixture_meV_per_atom": 83}, "notes_on_the_results": {"notes": ["Another structure of this formula, one built by analogy with a form of SrAu₂In₂, in space group Pnma, lies 9 meV per atom above the crystal.", "No lower state came from starting with parallel or opposed spins."]}, "run_times": {"relaxation_and_ground_state": ["The learned potential PET-MAD, first guess at the structure, which DFT may not use (5 atoms): 11 s on 4 vCPUs (AMD EPYC).", "r²SCAN single point, 10 runs (5 atoms): from 9 s (315 k-points, light settings) to 49 s (864 k-points) on 4 vCPUs (Intel Xeon), summing to 3.0 min.", "r²SCAN single point, 4 runs (10 atoms, spin-polarised, light settings): from 6 s (162 k-points) to 10 s (168 k-points) on 16 vCPUs, summing to 31 s.", "r²SCAN relaxation, 2 runs (5 atoms, 5 steps): 9 s (360 k-points) and 14 s (864 k-points) on 16 vCPUs (Intel Xeon).", "r²SCAN single point with band energies (5 atoms, 420 k-points, bands at 506 k-points): 6 s on 16 vCPUs (AMD EPYC).", "Together these used 29 vCPU-minutes."]}}